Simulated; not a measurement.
{"formula": "Fr2NiVS4", "space_group": "Fddd", "property": "refractive index and optical absorption", "method": {"name": "r²SCAN+rVV10 by independent particles, moved to HSE06's gap, without excitons, local fields, phonons or spin–orbit coupling", "program": "dft", "known_error": "We have no test on magnets, and in our tests on 54 other crystals with direct gaps over 1.2 eV, it missed the refractive index measured below the gap by 3% on average."}, "notes": ["HSE06 can open a false gap in a magnetic chalcogenide, pnictide or intermetallic compound of V, Cr, Fe, Co or Ni that is really a metal, or make a real gap far too wide: in one of our tests three times the measured one.", "The onsets share the error of HSE06's gap. In our tests on 44 magnetic insulators of 3d metals, HSE06 missed the measured gap, mostly an edge of absorption, by 0.7 eV on average, and was usually too wide.", "The remaining notes are on the crystal's structure and ground state.", "Nearly all the compounds of Fr from which the hull is built are copies of like elements' compounds, so a missing competing phase is likelier than usual.", "r²SCAN's large moments can open a gap in a chalcogenide or pnictide of Fe, Co or Ni that is really a metal, as FeSe is, though a real gap may also be over twice as wide.", "r²SCAN+rVV10 can choose the wrong magnetic order, or give one to a crystal that really has none."], "caution": "Some of these results are doubtful; see the notes after them.", "values": {"refractive_index_at_long_wavelengths": 2.24, "electronic_permittivity": 5.02, "refractive_index_at_589_nm": 2.35, "refractive_index_at_589_nm_by_polarisation": {"along a": 2.61, "along b": 2.19, "along c": 2.26}, "birefringence_at_long_wavelengths": 0.407, "birefringence_at_589_nm": 0.468, "abbe_number": null, "onset_of_direct_absorption_at_1_per_μm_eV": 1.96, "onset_above_band_gap_eV": 0.04, "onset_of_direct_absorption_at_10_per_μm_eV": 2.86, "direct_absorption_at_589_nm_per_μm": 7.9, "efficiency_of_an_ideal_solar_cell_0.5_μm_thick_by_direct_absorption_percent": 19.5}, "structure": {"origin_choice": 2, "cell": {"a": 5.413, "b": 14.255, "c": 24.309}, "sites": [["Fr", "16g", 0.125, 0.125, 0.3003], ["Ni", "8a", 0.125, 0.125, 0.125], ["V", "8b", 0.125, 0.125, 0.625], ["S", "32h", 0.1159, 0.2858, 0.8262]], "relaxed_in": "r²SCAN+rVV10", "starting_structure": "a guess, made by putting other elements into another crystal's structure, with its cell estimated from like compounds, by learned potentials and a fit to DFT's volumes"}, "ground_state": {"method": "r²SCAN+rVV10", "program": "dft", "energy_above_hull_meV_per_atom": 0, "magnetic_order": "antiferromagnetic"}, "notes_on_the_results": {"notes": ["Every transition is moved up by 1.50 eV, which makes the least direct gap 1.96 eV, as in HSE06. The band gap in HSE06 is 1.91 eV, and without phonons nothing is absorbed between the two.", "The transition across r²SCAN+rVV10's least direct gap is weak: its Kane energy 2|p|²/m is 0.02 eV, as a mean over polarisations (0.05 along a, 0.01 along b and 0.00 along c). No transition at that point up to 3.0 eV higher has a mean Kane energy of 1 eV.", "The polarisations' onsets lie close together: their spread, from where one reaches 1 per μm to where all do, is 0.07 eV.", "Up to 9 eV, the mean ε₂, smoothed by 0.1 eV, has 6 peaks, of which the lowest in energy and the most prominent are 1.1 at 2.1 eV, 5.0 at 3.7 eV, 4.8 at 4.4 eV and 5.8 at 6.7 eV.", "Light of 589 nm lies above the direct gap, so the index there is the real part of a complex one, which we haven't tested and which can change fast with the wavelength. The mean index doesn't rise from 656 nm to 486, where it is 2.51 and 2.42, so it has no Abbe number.", "Sunlight (AM1.5G) offers 16.6 mA/cm² above the band gap of 1.91 eV, of which a film 500 nm thick on a mirror, with no reflection at its front, absorbs 13.2. With only the radiative loss of a perfect absorber with that gap, a film's efficiency would be 19.5%. That is as uncertain as the absorption near the edge.", "The shift exceeds the gap that it corrects, so the strength of the absorption near the edge is uncertain. Where that absorption is strong, the index is uncertain too, even at long wavelengths. In a magnet one shift for all transitions is crude, and those within an ion's own shell, which colour many such crystals, are missing.", "The order of its spins splits polarisations that the given structure makes alike, so the spread of the onsets is unsure, and the birefringence may owe something to that order."]}, "run_times": {"this_property": ["HSE06 single point with band energies (32 atoms, 6 k-points, bands at 3 k-points, spin-polarised): 2.8 min on 32 vCPUs (Intel Xeon).", "r²SCAN+rVV10 single point with independent-particle optics, 2 runs (32 atoms, 60 k-points, spin-polarised): 9.1 min (1 k-point for the optics, 81 empty bands) and 3.1 h (204 empty bands, k·p interpolation between the k-points) on 16 vCPUs (Intel Xeon).", "Together these used 53 vCPU-hours."]}}